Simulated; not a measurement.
{"formula": "Pt7InSn2Bi2", "space_group": "I4/mmm", "property": "Bader charges", "method": {"name": "r²SCAN, with Bader's analysis of the density", "program": "our DFT code", "known_error": "In our tests on over 100 crystals, our DFT code's and VASP's mean charges of an element differed by 0.01 e in the median, and by about 0.3 e at most, in perchlorates, where our DFT code's match a calculation with all the electrons."}, "notes": ["Sites are numbered by element in the order of the structure's list, and are given only where an element's atoms differ by 0.05 e or more.", "A Bader charge is not an oxidation state: in a salt it's usually smaller, and in an alloy it also counts how the atoms share the space.", "Our own script averages the atoms' charges, and gives any maximum of the density on a bond between two like atoms of a non-metal or metalloid to those atoms.", "Electrons between the atoms, as in an electride, count as an atom's unless the density has a maximum there.", "The values leave out spin–orbit coupling."], "values": {"mean_charges_e": {"Pt": -0.61, "In": 1.14, "Sn": 0.88, "Bi": 0.69}, "charges_of_unlike_sites_e": {"Pt1": -0.48, "Pt2": -0.86, "Pt3": -0.52}, "mean_basin_volumes_Å3": {"Pt": 21.1, "In": 12.9, "Sn": 22.7, "Bi": 24.3}}, "structure": {"cell": {"a": 3.963, "c": 32.428}, "sites": [["Pt", "2a", 0, 0, 0], ["Pt", "4e", 0, 0, 0.2002], ["Pt", "8g", 0, 0.5, 0.0642], ["In", "2b", 0, 0, 0.5], ["Sn", "4e", 0, 0, 0.1194], ["Bi", "4e", 0, 0, 0.287]], "relaxed_in": "r²SCAN", "starting_structure": "a calculated one from the Alexandria database"}, "ground_state": {"method": "r²SCAN", "program": "our DFT code", "energy_above_hull_meV_per_atom": 91, "magnetic_order": "none"}, "run_times": {"this_property": ["Our DFT code, r²SCAN single point with Bader charges (12 atoms, 324 k-points): 59 s on 4 vCPUs (Intel Xeon)."]}}